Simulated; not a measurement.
{"formula": "K3Mo10O30", "space_group": "C2/m", "property": "relaxed structure and ground state", "method": {"name": "LDA", "program": "dft", "in_general": "The crystal is relaxed with density functional theory in a plane-wave PAW code, using LDA, the local density approximation, with spin. DFT starts from a learned potential's guess (PET-MAD or PET-OMat) where that lies near the starting structure, and from the starting structure too where the guess goes far. A few collinear magnetic orders are tried wherever a moment survives, and the relaxation keeps the starting symmetry unless such an order lowers it. All this is at 0 K, for perfectly ordered crystals, without zero-point energy, spin–orbit coupling, a Hubbard U or long-range dispersion forces.", "caveats": ["Its PAW files were made for PBE, and in tests two programs' LDA formation energies typically differed by 0.01 eV per atom, and by 0.02 in oxides."]}, "structure": {"cell": {"a": 17.78, "b": 7.481, "c": 9.675, "beta": 117.04}, "sites": [["K", "2a", 0, 0, 0], ["K", "4i", 0.3151, 0, 0.7824], ["Mo", "4i", 0.2717, 0, 0.324], ["Mo", "8j", 0.0821, 0.2452, 0.4587], ["Mo", "8j", 0.1372, 0.2502, 0.847], ["O", "4e", 0.25, 0.25, 0], ["O", "4i", 0.0817, 0, 0.4889], ["O", "4i", 0.1405, 0, 0.8313], ["O", "4i", 0.1778, 0, 0.1606], ["O", "4i", 0.2476, 0, 0.4759], ["O", "4i", 0.3449, 0, 0.1877], ["O", "4i", 0.4106, 0, 0.5052], ["O", "8j", 0.0368, 0.2533, 0.6467], ["O", "8j", 0.0856, 0.2815, 0.9545], ["O", "8j", 0.1053, 0.2486, 0.3079], ["O", "8j", 0.1874, 0.2569, 0.6635]], "relaxed_in": "LDA", "starting_structure": "a measured one from the Crystallography Open Database", "before_relaxation": {"space_group": "C2/m", "cell": {"a": 18.255, "b": 7.564, "c": 9.894, "beta": 117.6}, "sites": [["K", "2a", 0, 0, 0], ["K", "4i", 0.3118, 0, 0.7803], ["Mo", "4i", 0.2741, 0, 0.3264], ["Mo", "8j", 0.0795, 0.2446, 0.4572], ["Mo", "8j", 0.1385, 0.2501, 0.8463], ["O", "4e", 0.25, 0.25, 0], ["O", "4i", 0.0801, 0, 0.4891], ["O", "4i", 0.1412, 0, 0.8305], ["O", "4i", 0.1809, 0, 0.1633], ["O", "4i", 0.2502, 0, 0.474], ["O", "4i", 0.3437, 0, 0.187], ["O", "4i", 0.4109, 0, 0.5067], ["O", "8j", 0.0379, 0.254, 0.6459], ["O", "8j", 0.0884, 0.2821, 0.9508], ["O", "8j", 0.1014, 0.2444, 0.3085], ["O", "8j", 0.1853, 0.2578, 0.661]]}}, "values": {"volume_Å3_per_atom": 13.33, "density_g_per_cm3": 4.51, "formation_energy_eV_per_atom": -2.292, "band_gap_eV": 0.0, "magnetic_order": "none"}, "measured": ["Measured at an unlisted temperature: a = 18.255 Å, b = 7.564 Å, c = 9.894 Å and β = 117.60° (Zeitschrift für Kristallographie 149, 127, 1979; COD 8103530). The relaxed volume is 5.3% smaller. In the measured cell, the relaxed fractional coordinates put every atom within 0.09 Å of its measured place."], "notes_on_the_results": {"notes": ["Relaxed K₃Mo₁₀O₃₀: space group C2/m, 43 atoms in the primitive cell, 13.33 Å³ per atom, 4.51 g/cm³", "Neighbours: K1 has 10 O (4 at 2.75, 2 at 2.82 and 4 at 3.28 Å) [2 more O at 3.55 Å]. K2 has 10 O (7 at 2.65 to 2.86 and 3 at 3.35 to 3.39 Å) [5 more O at 3.71 to 3.82 Å]. Mo1 has 6 O (2 at 1.70 to 1.71, 2 at 1.94 and 2 at 2.24 to 2.29 Å, the nearest two 106° apart) [MoO₆ octahedron, uneven bonds, angles 73 to 106°]. Mo2 and Mo3 have 6 O (5 at 1.69 to 2.02 and 1 at 2.30 to 2.32 Å) [MoO₆ octahedron, uneven bonds, angles 72 to 111°]. O1 has 2 Mo at 1.87 Å (180° apart) and 2 K at 3.39 Å. O2 has 2 Mo at 1.86 Å (162° apart). O3 has 2 Mo at 1.88 Å (169° apart) and 1 K at 3.35 Å. O4 and O5 have 1 Mo at 1.70 to 1.71 Å and 1 K at 2.65 to 2.82 Å. O6, O7 and O8 have 3 Mo (2 at 1.88 to 1.95 and 1 at 2.24 to 2.30 Å, the nearest two 146 to 161° apart). O9 has 1 Mo at 1.69 Å and 2 K at 2.75 and 2.86 Å. O10 has 1 Mo at 1.69 Å and 2 K at 2.73 and 3.28 Å. O11 has 3 Mo (1 at 1.94, 1 at 2.02 and 1 at 2.32 Å, the nearest two 105° apart) and 1 K at 2.79 Å. The shortest Mo–Mo distance is 3.14 Å and K–Mo 3.78 Å.", "Formation energy: −2.292 eV per atom, from bcc K (space group Im-3m), bcc Mo (space group Im-3m) and O₂ molecules.", "Magnetism: no moments. No lower state came from starting with parallel or opposed spins.", "Band gap (LDA): none, so it is a metal. Its Fermi level lies about 1.2 eV above a gap of about 0.8 eV, with 3 electrons between them for every 43 atoms. The density of states at the Fermi level, averaged over about 0.1 eV, is 0.09 per eV per atom."]}, "run_times": {"this_calculation": ["The learned potential PET-MAD, first guess at the structure, which DFT may not use (43 atoms): 21 s on 4 vCPUs (AMD EPYC).", "LDA single point, 17 runs: from 14 s (43 atoms, 36 k-points, light settings) to 83 s (43 atoms, 36 k-points, spin-polarised, light settings) on 16 vCPUs (Intel Xeon), summing to 8.8 min.", "LDA relaxation (43 atoms, 72 k-points, 7 steps): 37 s on 16 vCPUs (Intel Xeon).", "LDA single point with band energies (43 atoms, 100 k-points, bands at 137 k-points): 65 s on 16 vCPUs (Intel Xeon).", "Together these used 2.8 vCPU-hours."]}}